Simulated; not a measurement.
{"material": "amorphous As₄₅Se₅₅", "family": "selector and phase-change alloys", "design": {"base": "Se", "second": "As", "second_percent": 45, "third": null, "third_percent": 0, "fourth": null, "fourth_percent": 0}, "nominal_atomic_percent": {"As": 45.0, "Se": 55.0}, "method": "A learned potential (a NEP) cooled 6 melts of about 100 atoms (starting temperature 1200 K) at 0.7 K/ps, under 0.3 GPa, and another, PET-MAD, annealed them. r²SCAN+rVV10 then relaxed each glass's atoms and volume at 0 K. The melts were cooled under a load, which was chosen to bring six trial glasses near their measured densities. So fast a quench leaves more disorder than a real glass has, and the composition may really crystallise or unmix. VASP then calculated the cells in r²SCAN+rVV10 at one k-point, without spin. A cell counts as relaxed if no force is over 0.15 eV/Å. A learned potential proposes how the ions follow a strain or a field, and directions in which it slides are pinned. That can leave one cell's modulus a fifth too high. The moduli are Voigt's averages, an upper bound. Neighbours are counted within 0.4 Å of the sum of their covalent radii but not across four-membered rings, and their means are over the atoms. The mean bond length averages each kind of bond's median. The formation energy is from the elements' crystals and molecules, whose runs had their own cutoff and k-meshes, with no correction. The electrons' responses are plain r²SCAN's. The spectrum is of independent electrons on a finer mesh, with the empty bands raised by HSE06's shift. Tauc's line is fitted where α is 100,000 to 400,000 per cm. The index is at 1550 nm, from that spectrum alone. The index leaves out the defects' absorption, below the Tauc gap or under 0.25 eV in r²SCAN. A nearly gapless cell's index can be a fifth from the others'.", "check_against_measurements": {"summary": "Against measurements on chalcogenide films and glasses, this method's mean error, and its root-mean-square error in a change, were: density 3% low and 4% (32 cases, and 1 with no value); Young's modulus 14% low and 20% (32 cases); index 7% high and 11% (18 cases); dielectric constant κ 4% high and 24% (8 cases, and 2 with no value); Tauc gap 22% low and 29% (27 cases). Over amorphous materials of all sorts, they were 1% high and 2% for 50 bond lengths, and 1% high and 13% for 53 coordination numbers. Between like materials the Tauc gap did no better than predicting no change. There were too few cases to judge dielectric constant κ. No formation energy or thermal conductivity was compared.", "properties": {"density": {"bar": "met", "least_change_taken_as_resolved": "10%"}, "Young's modulus": {"bar": "missed, with an error in a change of 20%, against a bar of 13% and 44% for predicting no change", "least_change_taken_as_resolved": "22%"}, "refractive index": {"bar": "missed, with an error in a change of 11%, against a bar of 3.5% and 22% for predicting no change", "least_change_taken_as_resolved": "13%"}, "mean bond length": {"bar": "missed, with an error in a change of 2.7% among films, against a bar of 2% and 22% for predicting no change", "least_change_taken_as_resolved": "4%"}, "mean coordination number": {"bar": "missed, with an error in a change of 13% (15% among films), against a bar of 10% and 69% for predicting no change", "least_change_taken_as_resolved": "17%"}}, "failed": {"Tauc gap, between like materials": "an error in a change of 29%, against a bar of 9% and 24% for predicting no change"}}, "remarks": ["Tauc's line is fitted to the cells' mean r²SCAN spectrum of independent electrons, raised by that much, where α is 100,000 to 400,000 cm⁻¹."], "density_g_per_cm3": {"mean": 4.424, "standard_error": 0.021, "cells": 6}, "youngs_modulus_gpa": {"mean": 15.233, "standard_error": 0.692, "cells": 6}, "refractive_index": {"mean": 2.918, "standard_error": 0.026, "cells": 4}, "static_dielectric_constant": {"mean": 11.758, "standard_error": 0.808, "cells": 4}, "tauc_gap_ev": {"mean": 1.508, "standard_error": 0.026, "cells": 4}, "mean_coordination": {"mean": 2.45, "standard_error": 0.005, "cells": 6}, "mean_bond_length_angstrom": {"mean": 2.438, "standard_error": 0.001, "cells": 6}, "formation_energy_ev_per_atom": {"mean": -0.024, "standard_error": 0.002, "cells": 6}, "reuss_lower_bound_on_youngs_modulus_gpa": 12.528, "neighbours": {"As": {"As": {"number": 0.615, "median_distance_angstrom": 2.522}, "Se": {"number": 2.396, "median_distance_angstrom": 2.428}}, "Se": {"As": {"number": 1.961, "median_distance_angstrom": 2.428}, "Se": {"number": 0.03, "median_distance_angstrom": 2.36}}}, "spectrum": {"note": "Near and below the gap it includes the defect states that so fast a quench leaves.", "photon_energy_ev": [0.5, 1.0, 1.5, 2.0, 2.5, 3.0, 3.5, 4.0, 4.5], "epsilon_2": [0.0, 0.0, 0.359, 2.102, 5.401, 8.292, 9.663, 10.064, 10.273]}, "notes_on_the_results": {"remarks": ["HSE06's highest filled and lowest empty levels at Γ, which may be a defect's, lie 1.41, 1.63, 1.49, 1.69 eV apart in the cells. It puts the six levels on each side of the gap 0.48 eV further apart, on average, than r²SCAN does.", "The cells' own indices are 2.970, 2.907, 2.946, 2.849, and those cells' mean density is 4.413 g/cm³."]}, "run_times": ["melt and quench on a learned NEP in LAMMPS, and an anneal on PET-MAD-S 1.6, 6 runs (98 to 102 atoms): 1,092 to 1,535 s each on 4 vCPUs (AMD EPYC).", "r²SCAN+rVV10 relaxation in VASP, 6 runs (98 to 102 atoms): 554 to 2,174 s each on 16 vCPUs (AMD EPYC, Intel Xeon).", "r²SCAN response to a field in VASP, 4 runs (98 to 102 atoms): 1,520 to 2,463 s each on 16 vCPUs (AMD EPYC).", "r²SCAN+rVV10 force constants in VASP, 4 runs (98 to 102 atoms): 531 to 682 s each on 16 vCPUs (AMD EPYC).", "r²SCAN+rVV10 elastic constants in VASP, 6 runs (98 to 102 atoms): 700 to 1,324 s each on 16 vCPUs (AMD EPYC, Intel Xeon).", "HSE06 levels in VASP, 4 runs (98 to 102 atoms): 207 to 293 s each on 16 vCPUs (AMD EPYC, Intel Xeon).", "r²SCAN optical spectrum in VASP, 4 runs (98 to 102 atoms): 321 to 637 s each on 16 vCPUs (AMD EPYC)."]}